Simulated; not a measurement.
{"formula": "La2W2O9", "space_group": "P-1", "property": "core-level shift in X-ray photoemission", "of": {"line": "O 1s", "reference": "IrO₂, in space group 136"}, "method": {"name": "r²SCAN without spin–orbit coupling, with a core electron taken out of one atom in a supercell of 52 atoms, and the valence electrons relaxed (ΔSCF). Our own script subtracts the reference crystal's result", "program": "VASP 6.6.1, with our DFT code and pydefect 0.10.1 for a charged supercell's images", "known_error": "In our tests on 16 lines of oxides with a gap, 11 shifts were 0.4 to 1.5 eV above the measured ones, by 1.1 on average, and the others, which were Ti's and those of the narrow-gap Bi₂O₂Se, were up to 0.8 below them."}, "notes": ["The hole leaves the supercell charged. The screening part includes a correction of +0.51 eV for its periodic images, with the electrons' permittivity of 4.2 to 4.9 that our DFT code gives in r²SCAN.", "Counted from the valence band's top, as the known error's measurements of such crystals are too, a shift tells as much of that top as of the atom's charge. Counted from the Fermi level, as most spectra are, the line would lie higher by up to that top's real distance from the conduction band. The top is r²SCAN's, whose error differs between kinds of state, so a small shift between two crystals with unlike tops may be the functional's.", "The sites of O are numbered as the structure lists them, and a value without a site is the mean over its atoms.", "A positive shift is a higher binding energy than the reference's. The initial-state part is from the level's depth in the ground state, and the screening part is positive where the hole is screened less well than in the reference. Satellites, vibrations and surfaces are left out.", "The level's depth is from the crystal's own cell, and the screening part from two runs of the supercell with the same settings, with the hole and without. There the hole's atom is a species of its own, and the others may have softer PAW files.", "The reference was calculated at its measured structure.", "The remaining notes are on the crystal's structure and ground state.", "In a wide-gap oxide of Ti, V, Nb, Ta, Mo or W, the gap in r²SCAN is typically 0 to 15% below the measured edge of absorption, by our tests."], "values": {"binding_energy_from_the_valence_band_top_eV": 528.07, "binding_energy_shift_eV": -1.93, "initial_state_part_eV": -3.26, "screening_part_eV": 1.33, "binding_energy_from_the_valence_band_top_by_site_eV": {"O1": 528.09, "O2": 528.37, "O3": 528.21, "O4": 527.84, "O5": 527.73, "O6": 527.43, "O7": 528.38, "O8": 528.56, "O9": 528.03}, "binding_energy_shift_by_site_eV": {"O1": -1.91, "O2": -1.63, "O3": -1.79, "O4": -2.16, "O5": -2.27, "O6": -2.57, "O7": -1.62, "O8": -1.44, "O9": -1.97}, "initial_state_part_by_site_eV": {"O1": -3.24, "O2": -2.95, "O3": -3.09, "O4": -3.5, "O5": -3.53, "O6": -3.88, "O7": -3.02, "O8": -2.78, "O9": -3.36}, "screening_part_by_site_eV": {"O1": 1.33, "O2": 1.32, "O3": 1.3, "O4": 1.34, "O5": 1.26, "O6": 1.31, "O7": 1.4, "O8": 1.34, "O9": 1.39}, "counted_from": "the valence band's top", "reference_counted_from": "the Fermi level"}, "structure": {"cell": {"a": 7.048, "b": 7.292, "c": 7.304, "alpha": 70.42, "beta": 83.41, "gamma": 84.98}, "sites": [["La", "2i", 0.124, 0.4123, 0.2708], ["La", "2i", 0.3427, 0.8486, 0.742], ["W", "2i", 0.2219, 0.9385, 0.2711], ["W", "2i", 0.3435, 0.3543, 0.7971], ["O", "2i", 0.0091, 0.0955, 0.2288], ["O", "2i", 0.1581, 0.7459, 0.4909], ["O", "2i", 0.1545, 0.354, 0.65], ["O", "2i", 0.1818, 0.5282, 0.9038], ["O", "2i", 0.2275, 0.8181, 0.0887], ["O", "2i", 0.3127, 0.0899, 0.4166], ["O", "2i", 0.3564, 0.1973, 0.0544], ["O", "2i", 0.4786, 0.4649, 0.292], ["O", "2i", 0.4873, 0.1542, 0.7233]], "relaxed_in": "r²SCAN", "starting_structure": "a measured one from the Crystallography Open Database"}, "ground_state": {"method": "r²SCAN", "program": "our DFT code", "energy_above_hull_meV_per_atom": 0, "magnetic_order": "none"}, "run_times": {"this_property": ["Our DFT code, r²SCAN DFPT permittivity and Born charges with their ground state (26 atoms, 36 k-points, further k-points of its own for the field's response): 4 s on one H100 GPU.", "pydefect, image-charge correction: 2 s on 4 vCPUs (Intel Xeon).", "Its runs, timed or not, include those on its reference."]}}